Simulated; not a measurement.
{"formula": "Y2MgGe2", "space_group": "P4/mbm", "property": "vacancy", "of": {"defect": "Y vacancy", "charge": 0}, "method": {"name": "r²SCAN supercell, relaxed in a fixed cell", "program": "dft", "known_error": "In 25 pure metals the vacancy's energy was 0.3 eV from the measured one on average and up to 1.1 eV off; no alloy or metallic compound was checked, and of magnetic compounds only two oxides, whose O vacancies were 0.3 and 0.9 eV too high."}, "notes": ["It is in a supercell of 60 atoms that repeats every 10.3 Å.", "Its cell was run without spin, so no moment was looked for.", "In the compound the chemical potential of Y is at most its element's, and wherever it is lower, the vacancy costs less by as much."], "caution": "Some of these results are doubtful; see the notes after them.", "structure": {"cell": {"a": 7.264, "c": 4.242}, "sites": [["Y", "4g", 0.1781, 0.6781, 0], ["Mg", "2b", 0, 0, 0.5], ["Ge", "4h", 0.3775, 0.8775, 0.5]], "relaxed_in": "r²SCAN", "starting_structure": "a calculated one from the Materials Project"}, "values": {"formation_energy_with_its_atom_put_in_its_element_eV": 3.7, "the_same_with_no_atom_moved_eV": 3.85, "element_as": "hcp Y (space group P6_3/mmc, ferromagnetic in r²SCAN, unlike the real metal; the moments lower that metal by about 40 meV per Y atom)", "change_of_net_moment_muB": null}, "ground_state": {"method": "r²SCAN", "program": "dft", "energy_above_hull_meV_per_atom": 0, "magnetic_order": "none"}, "notes_on_the_results": {"notes": ["The energy with no atom moved is rough, since it adds the gain by relaxing as found on the relaxation's coarser k-points.", "Relaxing moves the nearest atoms: 6 Ge by under 0.01 Å on average; 4 Mg by 0.12 Å inwards.", "The final run's finer k-points lowered the vacancy's energy by 0.09 eV, which is included. A learned potential (PET-OMat) gave DFT its first guess, and found no other low minimum by pushing the atoms around this vacancy."]}, "run_times": {"this_property": ["The learned potential PET-OMat, relaxations of a supercell with a vacancy (59 atoms, 1 defect position): 32 s on 16 vCPUs (AMD EPYC).", "r²SCAN relaxation in a fixed cell, 2 runs (3×3×3 k-mesh, 4 steps): 46 s (60 atoms) and 58 s (59 atoms) on 16 vCPUs (AMD EPYC).", "r²SCAN single point, 2 runs (10 atoms): 9 s (162 k-points) and 18 s (576 k-points) on 4 vCPUs (AMD EPYC).", "r²SCAN single point, 2 runs (59 atoms): 39 s (3×3×3 k-mesh) and 1.8 min (96 k-points) on 16 vCPUs (AMD EPYC).", "Together these used 77 vCPU-minutes.", "Its runs, timed or not, include those on the perfect crystal, but not any shared ones behind its element's energy."]}}